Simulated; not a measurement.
{"fragment": "Al(CH3CH(CH2)CH3)2Cl", "formula": "AlC8H18Cl", "abbreviations": {"CH3CH(CH2)CH3": "isobutyl, C4H9"}, "face": "Ni₂Al₃(10-11)", "about": "Part of a network of reactions for the thermal atomic layer deposition of Ni2Al3 on itself. The slab was cut from the crystal at rev-vdW-DF2's lattice (a = 4.023, c = 4.895 Å), and is 8.5 Å thick, with its lowest 56% of atoms held and Al outermost. In rev-vdW-DF2 it had the lowest surface energy of 27 endings of 9 low-index faces that aren't polar, each in its smallest cell, at chemical potentials midway between those of the film's equilibria with its two neighbouring solids. In rev-vdW-DF2's tests of this slab with Cl, CO and an adatom, a finer k-mesh than the energies' moved an energy of adsorption by up to 0.01 eV (0.9%), a wider cell (where the site was the same) by 0.01 eV (0.9%), and more held layers by 0.04 eV (2.9%), where the percentages are of those energies' mean size.", "method": "Plane-wave PAW DFT. rev-vdW-DF2 made the structures and vibrations, from starts that learned potentials proposed, and r²SCAN+rVV10, optB88-vdW and RPBE are single points on those structures. optB88-vdW is close kin to rev-vdW-DF2, so their agreement shows little, and RPBE has no dispersion, so it binds large fragments too weakly. A star marks what is adsorbed. Each fragment is alone in its cell on a clean face, where a film that grows is crowded and rough. Energies are electronic, with no zero-point energy unless they say so. The slab is Al96Ni48, with its lowest 80 atoms held, in a cell of 1.93 nm² by 27.5 Å, with a dipole correction. Its k-mesh is 2×2 shifted for structures and 3×3 for energies, which are extrapolated from a Gaussian smearing of 0.2 eV. Each energy had a search for lower electronic states. rev-vdW-DF2's also tested for a magnet, and the other methods have spin only where it found one. Free molecules and solids were relaxed in rev-vdW-DF2 too, in cells and meshes of their own, and each method has one cutoff for them and the slab. Atoms count as bonded within 1.22 times the sum of their covalent radii plus 0.1 Å, and hollows of different stacking aren't told apart. Wavenumbers are with the slab held still, so by the reduced mass the stretch of a bond to one of its atoms is too low, by up to about half where that atom is much the lighter.", "search": "The learned potential PET-MAD relaxed 112 starts, which were made by docking it at random sites. It then tried 96 changes to the lowest. Another learned potential relaxed 144 more starts. DFT relaxed 4 of the proposed structures.", "known_errors": ["Against 9 binding energies of H, O and small molecules on Ru, Rh and Ir, derived from measurements, the mean absolute error was 0.33 eV (29% of the mean size) in rev-vdW-DF2, 0.49 (43%) in r²SCAN+rVV10, 0.33 (29%) in optB88-vdW and 0.29 (25%) in RPBE. In rev-vdW-DF2, all of them were too strong. RPBE's error is mostly that of NH₃ and two alkanes, which it binds too weakly or not at all. In rev-vdW-DF2, 7 differences between them of over 0.2 eV (0.61 on average) were 25% off, and 100% had the right sign. So rev-vdW-DF2 missed our pass mark (0.2 eV and 25%, with differences under 50% off and 85% right in sign). Trends between faces are barely tested. No measured case had a halogen, a precursor or a large ligand, or was on Mo or a compound.", "In all 26 whole reactions that were checked against tabulated enthalpies (of metal halides, carbonyls and RuO₄), all four methods put the way from the gaseous precursor to the film too far uphill, by a mean 1.6 to 1.9 eV a molecule (47% to 57% of the mean size). Their spread doesn't show this error, and how it's shared among the steps is unknown.", "A random 75 early fragments were searched again, about three times as hard and from another seed. In rev-vdW-DF2 that found a state over 0.1 eV lower (3% of a mean formation energy) in 6 of them, by at most 0.8 eV. The larger ones among them had had about 50 to 65 starts on PET-MAD, where later ones have 112."], "adsorption_energy_eV": {"reaction": "Al(CH3CH(CH2)CH3)2Cl(g) → Al(CH3CH(CH2)CH3)2Cl*", "rev-vdW-DF2": -1.98, "r²SCAN+rVV10": -2.07, "optB88-vdW": -2.12, "RPBE": -0.48, "range": "1.64 eV, 99% of their mean size (0.14 eV without RPBE)", "signs": "agree"}, "formation_energy_eV": {"reaction": "Al(solid) + 8 CH4(g) + HCl(g) → Al(CH3CH(CH2)CH3)2Cl* + 7.5 H2(g)", "rev-vdW-DF2": 2.03, "r²SCAN+rVV10": 2.55, "optB88-vdW": 1.65, "RPBE": 4.76, "range": "3.11 eV, 113% of their mean size (0.90 eV without RPBE)", "signs": "agree"}, "desorption": {"about": "Whole, by detailed balance with an ideal gas, assuming that every collision sticks with no barrier, on 15 sites a nm². It may react sooner. The adsorbate's atoms vibrate harmonically on a rigid slab, with imaginary modes and those under 50 cm⁻¹ raised to that, which understates the entropy of what is loosely bound.", "°C": [200, 300, 400], "rev-vdW-DF2_zero_point_change_on_adsorbing_eV": -0.06, "free_energy_of_adsorption_at_10_Pa_eV": {"rev-vdW-DF2": [-0.59, -0.3, -0.01], "r²SCAN+rVV10": [-0.68, -0.39, -0.1], "optB88-vdW": [-0.73, -0.44, -0.15]}, "log10_rate_constant_per_s": {"rev-vdW-DF2": [-2.5, 1.1, 3.6], "r²SCAN+rVV10": [-3.5, 0.3, 2.9], "optB88-vdW": [-4.0, -0.1, 2.6], "range": [1.5, 1.2, 1.0]}, "unbound_at_this_structure_or_too_weakly_bound_for_a_rate_in": ["RPBE"]}, "in_rev-vdW-DF2": {"bonded": "Al to 1 Al; Cl to 1 Al", "bonds_to_the_slab_Å": {"Al1–Al(s)": [2.67], "Cl28–Al(s)": [2.35]}, "own_bonds_Å": {"Al1–C2": 2.0, "C2–C5": 1.53, "C5–C7": 1.53, "C5–C11": 1.53, "Al1–C15": 2.0, "C15–C18": 1.53, "C18–C20": 1.53, "C18–C24": 1.53, "Al1–Cl28": 2.41}, "bader_charge_e": -0.65, "bader_charges_e": {"Al1": 1.86, "C2": -0.64, "C5": 0.08, "C7": 0.01, "C11": 0.02, "C15": -0.64, "C18": 0.08, "C20": 0.02, "C24": 0.02, "Cl28": -0.89}, "work_function_eV": {"clean": 3.88, "with_it": 3.85}, "largest_move_of_a_slab_atom_Å": 0.24, "wavenumbers_cm-1": "38 43 48 56 67 73 80 81 102 109 141 154 180 195 201 232 236 254 265 267 324 345 371 378 421 434 574 606 618 654 800 806 876 877 930 935 937 939 978 996 1040 1045 1116 1129 1150 1156 1167 1173 1225 1241 1255 1256 1339 1342 1356 1360 1384 1388 1422 1425 1428 1431 1440 1441 1444 1449 2514 2565 2880 2891 2898 2910 2910 2921 2925 2936 2958 2972 2974 2977 2984 2988 2990 3005", "poses_and_their_eV_above_it_on_the_structures_mesh": [["Al to 1 Al; Cl to 1 Al", 0.0], ["Al to 1 Al; Cl to 1 Al", 0.02], ["Al to 1 Al; Cl to 1 Al", 0.09]], "structure_Å": "Al1 0.00 0.00 2.70; C2 1.76 0.34 3.60; H3 1.63 0.18 4.69; H4 1.98 1.42 3.48; C5 2.96 -0.48 3.12; H6 3.02 -0.36 2.00; C7 2.78 -1.97 3.37; H8 1.86 -2.35 2.90; H9 2.70 -2.17 4.46; H10 3.63 -2.56 2.99; C11 4.30 0.03 3.65; H12 4.33 -0.06 4.75; H13 4.44 1.09 3.40; H14 5.14 -0.55 3.23; C15 -1.38 -1.02 3.73; H16 -0.93 -2.03 3.81; H17 -1.40 -0.63 4.77; C18 -2.82 -1.15 3.22; H19 -2.78 -1.15 2.08; C20 -3.48 -2.47 3.61; H21 -3.55 -2.54 4.71; H22 -2.89 -3.33 3.25; H23 -4.50 -2.55 3.20; C24 -3.69 0.04 3.61; H25 -3.25 1.00 3.29; H26 -4.70 -0.04 3.18; H27 -3.80 0.08 4.71; Cl28 -0.87 2.23 2.45; Al(s) -0.06 -0.63 0.11; Al(s) -0.56 2.09 0.13"}, "run_times": ["a search for a fragment's poses with the learned potential PET-MAD (172 atoms): 1,575 s on 16 vCPUs (Intel Xeon).", "relaxations with a learned potential, and not DFT (172 atoms): 18 s on one shared H100.", "rev-vdW-DF2 relaxation of a slab, 5 runs (144 to 172 atoms): 128 to 940 s each on 16 vCPUs (AMD EPYC, Intel Xeon).", "rev-vdW-DF2 single point on a slab, with a search for lower electronic states, 2 runs (144 atoms): 99 to 707 s each on 16 vCPUs (AMD EPYC, Intel Xeon).", "r²SCAN+rVV10 single point on a slab, with a search for lower electronic states, 2 runs (144 to 172 atoms): 261 to 380 s each on 16 vCPUs (AMD EPYC, Intel Xeon).", "optB88-vdW single point on a slab, with a search for lower electronic states, 2 runs (144 to 172 atoms): 102 to 214 s each on 16 vCPUs (AMD EPYC).", "RPBE single point on a slab, with a search for lower electronic states, 2 runs (144 to 172 atoms): 76 to 276 s each on 16 vCPUs (AMD EPYC, Intel Xeon).", "a run of the DFT code that needed more memory (172 atoms): 642 s on 16 vCPUs (Intel Xeon).", "rev-vdW-DF2 single point on a slab, with a search for lower electronic states (172 atoms): 297 s on 32 vCPUs (AMD EPYC).", "rev-vdW-DF2 force constants of an adsorbate by finite differences in the DFT code, 5 runs (172 atoms): 1,122 to 3,672 s each on 16 vCPUs (AMD EPYC, Intel Xeon)."]}